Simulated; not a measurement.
{"formula": "C2H12Br4HgN2O", "space_group": "P2_1/m", "property": "Bader charges", "method": {"name": "r²SCAN+rVV10, with Bader's analysis of the density", "program": "our DFT code", "known_error": "In our tests on over 100 crystals, our DFT code's and VASP's mean charges of an element differed by 0.01 e in the median, and by about 0.3 e at most, in perchlorates, where our DFT code's match a calculation with all the electrons."}, "notes": ["Sites are numbered by element in the order of the structure's list, and are given only where an element's atoms differ by 0.05 e or more.", "A Bader charge is not an oxidation state: in a salt it's usually smaller, and in an alloy it also counts how the atoms share the space.", "Our own script averages the atoms' charges, and gives any maximum of the density on a bond between two like atoms of a non-metal or metalloid to those atoms.", "The values leave out spin–orbit coupling.", "The remaining notes are on the crystal's structure and ground state.", "In a crystal of molecules, the gap in r²SCAN+rVV10 was typically 35 to 45% narrower than by G₀W₀ in our tests."], "values": {"mean_charges_e": {"N": -1.13, "H": 0.37, "Hg": 0.7, "C": 0.28, "O": -1.22, "Br": -0.56}, "charges_of_unlike_sites_e": {"H1": 0.6, "H2": 0.49, "H3": 0.48, "H4": 0.1, "H5": 0.09, "H6": 0.49, "Br1": -0.58, "Br2": -0.61, "Br3": -0.54}, "mean_basin_volumes_Å3": {"N": 12.3, "H": 3.8, "Hg": 24.1, "C": 8.0, "O": 18.9, "Br": 37.2}}, "structure": {"cell": {"a": 6.452, "b": 11.004, "c": 8.254, "beta": 105.39}, "sites": [["N", "4f", 0.1923, 0.0431, 0.2056], ["H", "4f", 0.0611, 0.6816, 0.6105], ["H", "4f", 0.1313, 0.1252, 0.2302], ["H", "4f", 0.1496, 0.5231, 0.2791], ["H", "4f", 0.1674, 0.0834, 0.954], ["H", "4f", 0.2069, 0.5726, 0.0079], ["H", "4f", 0.3581, 0.0488, 0.244], ["Hg", "2e", 0.411, 0.25, 0.7335], ["C", "4f", 0.1203, 0.0098, 0.0248], ["O", "2e", 1.0049, 0.25, 0.3482], ["Br", "2e", 0.4967, 0.25, 0.0691], ["Br", "2e", 0.8237, 0.25, 0.6983], ["Br", "4f", 0.2844, 0.0305, 0.6343]], "relaxed_in": "r²SCAN+rVV10", "starting_structure": "a measured one from the Crystallography Open Database"}, "ground_state": {"method": "r²SCAN+rVV10", "program": "our DFT code", "energy_above_hull_meV_per_atom": 71, "magnetic_order": "none"}, "run_times": {"this_property": ["Our DFT code, r²SCAN+rVV10 single point with Bader charges (44 atoms, 72 k-points): 28 s on 16 vCPUs (Intel Xeon)."]}}